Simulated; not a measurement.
{"material": "amorphous SiO₂/largely crystalline HfO₂ with an oxide layer of 75% Al and 25% Pb", "family": "dipole layers between amorphous silica and largely crystalline hafnia", "design": {"dopant": "Pb", "codopant": "Al", "share": 75}, "added_cations_1e14_per_cm2": {"Al": 5.44, "Pb": 1.81}, "method": "Learned potentials made this structure. NEP89 quenched the two films, and PET-MAD relaxed them, and then, with every mass set to 25 u, melted the middle of the stack at 5000 K, held it at 3200 K for 4.5 ps, cooled it to 1400 K in 9 ps and then to 100 K, and relaxed it. r²SCAN at 500 eV (PAW, Γ point, dipole correction) then relaxed it for up to 12 steps, towards 0.12 eV/Å. Atoms tagged 0 stayed where the potentials put them, and those tagged 2 moved as one body. The undoped stacks' and crystalline oxides' values were calculated beforehand in the DFT code, with the same PAW files. A threshold shift is the vacuum step of a blank, which is the same stack with a layer of HfO₂, less this stack's.", "check_against_measurements": "This method missed its check: for six elements, differences between mean shifts were 0.32 V off, where 0.25 was allowed and predicting no change gives 0.44. That supports a large change's direction, and not its size. The other quantities are unchecked. Measured with Al alone, in other stacks: +40 mV for each 10¹⁴/cm² (Suarez-Segovia et al., IEEE Electron Device Letters), and +0.12 V for 0.56 nm of its oxide (Zheng et al., IEEE Transactions on Electron Devices, 2022). No measured shift was compared for Pb.", "limits": "There is no silicon channel, gate metal or fixed charge, and the layer was put at the interface by hand. The potentials have no explicit long-range electrostatics. PET-MAD's energies favour large dipoles more than r²SCAN's do, so it probably exaggerates differences between layers. The slab's free faces can set its gap. The melt's height is fixed by an assumed volume for each oxide, which the added thickness mostly repeats.", "note": "This is one small glass. Its step scatters from glass to glass by 0.6 to 1.2 V, depending on the layer, so only the mean of many is a prediction. A state's shares are as the DFT code divides it among the atoms, and another division would give other shares.", "zero_of_the_shifts": "The blank only adds HfO₂ to HfO₂, which should shift nothing, yet its vacuum step lies 0.26 ± 0.05 V from that of the stack with no layer, for an unknown cause. So the zero of these shifts is unsure by about that much, and those from the blank were mostly more negative than the measured ones. This layer's mean shift is negative from the blank and positive from the stack with no layer, so the calculation doesn't show which way it moves a threshold.", "threshold_shift_of_all_cells_V": {"mean": -0.208, "standard_error": 0.081, "cells": 128, "mean_from_the_stack_with_no_layer": 0.057}, "r2SCAN": {"vacuum_step_hafnia_less_silica_eV": 0.924, "slab_gap_eV": 2.912, "highest_filled_state_shares": {"O": 0.94, "Si": 0.0, "Hf": 0.06, "Al": 0.0, "Pb": 0.0}, "lowest_empty_state_shares": {"O": 0.62, "Si": 0.37, "Hf": 0.0, "Al": 0.0, "Pb": 0.0}, "threshold_shift_V": -2.275, "largest_force_left_eV_per_angstrom": 0.11, "dopants": {"Al": {"effective_coordination_number": 4.22, "oxygen_bond_angstrom": 1.804, "share_of_its_oxygens_on_Si": 0.24, "share_of_its_oxygens_on_Hf": 0.67}, "Pb": {"effective_coordination_number": 3.87, "oxygen_bond_angstrom": 2.383, "share_of_its_oxygens_on_Si": 0.12, "share_of_its_oxygens_on_Hf": 0.75}}, "Si_O_Si_bridges": 45, "oxygens_on_one_Si": 5, "O_O_bonds": 0}, "structure_from_the_learned_potentials": {"cell_angstrom": [10.5, 10.5, 29.0], "elements": "O O O O Si O O Si O Si O Si O O O O O Si Si O O Si Si Si O Si O O O Si O O O Si Si O O O Si O Si O O Si O Si O O Si O O O O O Si O O O O O O Si O Si Si O O O Si O O Si O O Hf O O O O O Hf O Hf Hf O O O Hf Hf O Hf Hf O O Hf Hf O O O O O O O O O Hf O O Hf Hf O O O O O O O Hf O O O Hf Hf Hf O Hf Hf O O O Hf O O O Hf O O O Hf O Hf O Hf O O O O Al Al O O Al Pb O Al Pb Al Al O O O O O", "tags": "1110101011001110101010100111111101010000011100000000000110011100111100011122121222121121222221111111221212212122121121211121112222122112211121221111111111111111111", "positions_angstrom": [[2.222, 6.433, 11.167], [7.581, 8.239, 9.82], [9.878, 2.662, 12.12], [5.884, 2.443, 5.701], [0.741, 1.994, 11.655], [0.564, 1.267, 5.616], [7.466, 2.83, 12.815], [8.22, 1.629, 8.501], [9.117, 6.218, 9.506], [3.51, 5.665, 10.638], [4.979, 0.571, 7.467], [3.121, 4.092, 7.884], [6.393, 8.749, 12.234], [0.434, 9.63, 9.747], [0.562, 8.221, 11.942], [8.508, 2.124, 5.462], [8.889, 9.574, 11.589], [9.2, 8.319, 6.078], [1.646, 9.256, 8.814], [8.0, 7.351, 5.472], [5.552, 0.806, 10.078], [5.835, 0.018, 8.72], [7.699, 8.415, 11.436], [1.862, 1.843, 8.978], [3.276, 1.653, 5.832], [4.342, 7.954, 9.179], [8.295, 1.991, 10.103], [3.179, 4.943, 9.23], [4.232, 6.93, 13.511], [1.025, 6.689, 12.224], [8.191, 4.422, 10.991], [10.42, 5.598, 11.788], [7.012, 6.582, 7.749], [8.995, 5.788, 11.07], [3.934, 6.487, 6.371], [3.024, 8.903, 9.486], [9.583, 1.3, 7.698], [5.411, 6.386, 5.677], [4.66, 1.943, 6.651], [0.157, 7.94, 5.429], [6.974, 6.236, 6.148], [0.699, 0.401, 12.02], [3.057, 1.326, 9.968], [8.392, 2.903, 11.498], [1.915, 0.639, 7.887], [9.534, 1.0, 6.094], [1.792, 3.168, 8.016], [2.84, 7.321, 5.512], [8.152, 7.243, 8.71], [7.395, 0.229, 8.313], [2.162, 9.77, 5.626], [4.149, 7.168, 7.813], [7.429, 4.682, 5.83], [3.195, 5.057, 6.596], [1.643, 8.293, 6.009], [4.455, 1.943, 12.122], [4.59, 6.864, 10.339], [9.048, 9.944, 5.827], [7.467, 2.858, 7.743], [8.27, 6.962, 11.925], [3.998, 4.509, 11.627], [4.238, 0.756, 11.042], [4.41, 3.12, 7.74], [1.981, 0.748, 6.241], [3.571, 3.216, 12.535], [0.666, 2.066, 10.009], [5.497, 8.978, 8.864], [2.002, 2.792, 12.295], [7.337, 3.072, 6.135], [9.196, 7.953, 7.681], [1.437, 8.235, 7.606], [10.496, 9.595, 11.382], [7.226, 0.525, 18.866], [9.134, 9.296, 18.044], [2.194, 0.573, 23.143], [0.441, 6.972, 23.567], [8.863, 3.975, 17.366], [2.197, 9.82, 21.559], [4.145, 8.573, 19.831], [5.695, 9.827, 21.555], [9.193, 0.575, 23.141], [5.694, 7.3, 21.756], [9.576, 0.09, 19.495], [5.694, 0.577, 23.14], [6.958, 8.613, 19.829], [7.45, 3.307, 19.899], [5.694, 2.05, 21.75], [4.529, 2.985, 16.207], [7.445, 8.414, 22.039], [7.445, 4.532, 23.512], [5.694, 5.827, 23.144], [0.446, 3.16, 22.041], [3.945, 4.531, 23.516], [1.025, 0.621, 19.317], [5.448, 10.314, 19.574], [9.342, 4.025, 19.362], [4.262, 5.048, 16.005], [2.965, 2.844, 17.424], [3.652, 0.666, 19.516], [0.638, 3.272, 19.903], [0.444, 4.53, 23.512], [9.195, 7.295, 21.746], [9.839, 5.909, 19.232], [7.447, 6.974, 23.566], [5.419, 9.552, 17.672], [7.445, 3.164, 22.038], [2.194, 7.293, 21.753], [3.909, 3.31, 19.985], [3.943, 8.412, 22.043], [2.779, 5.941, 17.26], [7.444, 9.782, 23.514], [0.443, 9.779, 23.51], [7.044, 7.812, 17.086], [2.194, 2.043, 21.751], [2.564, 9.883, 17.348], [9.318, 1.863, 18.591], [3.942, 6.973, 23.571], [5.632, 4.328, 19.426], [9.195, 2.046, 21.751], [6.461, 5.314, 14.181], [4.373, 5.847, 18.635], [2.348, 2.256, 19.206], [3.944, 3.163, 22.041], [5.896, 7.37, 18.673], [6.918, 5.812, 19.169], [2.282, 9.399, 19.213], [2.194, 5.823, 23.144], [5.694, 4.578, 21.557], [3.943, 1.723, 23.567], [3.945, 9.781, 23.516], [3.988, 9.696, 15.977], [7.443, 1.724, 23.565], [9.192, 9.823, 21.556], [5.593, 9.14, 14.724], [7.639, 2.176, 17.448], [9.195, 4.572, 21.555], [0.444, 1.721, 23.57], [0.347, 8.775, 19.901], [10.261, 7.468, 18.25], [3.2, 7.462, 16.064], [9.194, 5.826, 23.138], [1.108, 5.026, 16.768], [0.445, 8.409, 22.038], [2.196, 4.572, 21.56], [3.127, 9.207, 14.151], [5.754, 2.965, 17.872], [1.781, 7.438, 18.31], [4.788, 8.788, 13.128], [7.525, 3.912, 14.29], [9.008, 4.705, 14.772], [9.635, 6.771, 16.485], [4.748, 5.408, 14.311], [7.873, 7.136, 14.956], [6.761, 2.863, 15.537], [7.38, 9.578, 17.485], [6.645, 0.68, 14.298], [9.892, 5.012, 16.26], [2.771, 7.526, 14.377], [4.09, 9.874, 11.793], [4.008, 3.718, 14.004], [4.491, 1.098, 15.544], [1.45, 6.603, 13.753], [7.652, 0.444, 16.346]]}, "structure_after_r2SCAN": {"cell_angstrom": [10.5, 10.5, 29.0], "elements": "O O O O Si O O Si O Si O Si O O O O O Si Si O O Si Si Si O Si O O O Si O O O Si Si O O O Si O Si O O Si O Si O O Si O O O O O Si O O O O O O Si O Si Si O O O Si O O Si O O Hf O O O O O Hf O Hf Hf O O O Hf Hf O Hf Hf O O Hf Hf O O O O O O O O O Hf O O Hf Hf O O O O O O O Hf O O O Hf Hf Hf O Hf Hf O O O Hf O O O Hf O O O Hf O Hf O Hf O O O O Al Al O O Al Pb O Al Pb Al Al O O O O O", "tags": "1110101011001110101010100111111101010000011100000000000110011100111100011122121222121121222221111111221212212122121121211121112222122112211121221111111111111111111", "positions_angstrom": [[2.224, 6.436, 11.134], [7.566, 8.234, 9.806], [9.821, 2.629, 12.101], [5.884, 2.443, 5.701], [0.686, 1.965, 11.644], [0.564, 1.267, 5.616], [7.359, 2.844, 12.745], [8.22, 1.629, 8.501], [9.111, 6.207, 9.48], [3.511, 5.66, 10.62], [4.979, 0.571, 7.467], [3.121, 4.092, 7.884], [6.338, 8.68, 12.194], [0.395, 9.615, 9.737], [0.538, 8.184, 11.889], [8.508, 2.124, 5.462], [8.855, 9.538, 11.592], [9.2, 8.319, 6.078], [1.621, 9.227, 8.835], [8.0, 7.351, 5.472], [5.558, 0.828, 10.064], [5.835, 0.018, 8.72], [7.669, 8.378, 11.431], [1.862, 1.843, 8.978], [3.276, 1.653, 5.832], [4.332, 7.95, 9.186], [8.275, 1.973, 10.092], [3.166, 4.97, 9.202], [4.155, 6.915, 13.438], [1.009, 6.656, 12.179], [8.183, 4.4, 10.934], [10.432, 5.558, 11.703], [7.012, 6.582, 7.749], [8.99, 5.758, 11.04], [3.934, 6.487, 6.371], [2.999, 8.876, 9.491], [9.583, 1.3, 7.698], [5.411, 6.386, 5.677], [4.66, 1.943, 6.651], [0.157, 7.94, 5.429], [6.974, 6.236, 6.148], [0.654, 0.374, 12.011], [3.071, 1.335, 9.936], [8.341, 2.892, 11.483], [1.915, 0.639, 7.887], [9.534, 1.0, 6.094], [1.792, 3.168, 8.016], [2.84, 7.321, 5.512], [8.152, 7.243, 8.71], [7.395, 0.229, 8.313], [2.162, 9.77, 5.626], [4.149, 7.168, 7.813], [7.429, 4.682, 5.83], [3.195, 5.057, 6.596], [1.643, 8.293, 6.009], [4.416, 1.924, 12.109], [4.603, 6.846, 10.325], [9.048, 9.944, 5.827], [7.467, 2.858, 7.743], [8.26, 6.925, 11.892], [3.975, 4.46, 11.557], [4.237, 0.755, 11.014], [4.41, 3.12, 7.74], [1.981, 0.748, 6.241], [3.518, 3.196, 12.485], [0.651, 2.029, 9.994], [5.472, 8.987, 8.86], [1.955, 2.769, 12.252], [7.337, 3.072, 6.135], [9.196, 7.953, 7.681], [1.437, 8.235, 7.606], [10.456, 9.566, 11.377], [6.969, 0.552, 18.75], [8.873, 9.318, 17.898], [1.92, 0.596, 22.973], [0.167, 6.994, 23.397], [8.608, 4.026, 17.218], [1.923, 9.842, 21.389], [3.888, 8.61, 19.655], [5.42, 9.85, 21.385], [8.919, 0.597, 22.971], [5.42, 7.323, 21.586], [9.315, 0.12, 19.347], [5.42, 0.6, 22.97], [6.693, 8.652, 19.647], [7.179, 3.324, 19.717], [5.42, 2.073, 21.58], [4.273, 2.993, 16.107], [7.171, 8.436, 21.869], [7.17, 4.554, 23.342], [5.42, 5.849, 22.974], [0.171, 3.182, 21.871], [3.671, 4.553, 23.346], [0.758, 0.639, 19.135], [5.172, 10.364, 19.439], [9.079, 4.068, 19.216], [4.057, 5.078, 15.916], [2.689, 2.857, 17.26], [3.375, 0.695, 19.361], [0.371, 3.304, 19.732], [0.17, 4.552, 23.342], [8.92, 7.318, 21.576], [9.595, 5.947, 19.069], [7.173, 6.996, 23.396], [5.184, 9.594, 17.528], [7.171, 3.186, 21.868], [1.92, 7.315, 21.583], [3.639, 3.324, 19.815], [3.669, 8.434, 21.873], [2.548, 5.986, 17.163], [7.17, 9.804, 23.344], [0.168, 9.802, 23.34], [6.803, 7.836, 16.963], [1.92, 2.065, 21.582], [2.35, 9.929, 17.181], [9.067, 1.894, 18.451], [3.668, 6.995, 23.401], [5.358, 4.346, 19.284], [8.921, 2.068, 21.582], [6.367, 5.345, 14.151], [4.096, 5.869, 18.533], [2.065, 2.28, 19.053], [3.669, 3.186, 21.871], [5.618, 7.39, 18.538], [6.643, 5.842, 19.027], [2.015, 9.438, 19.048], [1.92, 5.846, 22.975], [5.419, 4.601, 21.387], [3.669, 1.745, 23.397], [3.671, 9.804, 23.346], [3.809, 9.728, 15.878], [7.169, 1.747, 23.395], [8.918, 9.846, 21.386], [5.473, 9.149, 14.659], [7.397, 2.221, 17.343], [8.921, 4.595, 21.385], [0.17, 1.743, 23.4], [0.078, 8.797, 19.734], [10.006, 7.502, 18.091], [3.088, 7.518, 15.999], [8.92, 5.848, 22.968], [0.899, 5.057, 16.64], [0.171, 8.432, 21.868], [1.922, 4.594, 21.39], [3.025, 9.191, 13.999], [5.485, 2.972, 17.74], [1.525, 7.485, 18.134], [4.711, 8.768, 13.074], [7.413, 3.925, 14.23], [8.966, 4.593, 14.588], [9.389, 6.772, 16.322], [4.658, 5.416, 14.274], [7.644, 7.28, 14.898], [6.584, 2.885, 15.427], [7.123, 9.608, 17.397], [6.465, 0.726, 14.221], [9.697, 5.013, 16.112], [2.699, 7.524, 14.309], [4.084, 9.85, 11.705], [3.918, 3.725, 13.941], [4.295, 1.126, 15.384], [1.403, 6.557, 13.709], [7.408, 0.467, 16.255]]}, "run_times": ["melt and quench of 2 cells with the learned potential PET-MAD, 64 runs (163 atoms): 2,264 to 5,360 s each on 4 vCPUs (AMD EPYC, Intel Xeon).", "r²SCAN relaxation, 128 runs (163 atoms): 98 to 851 s each on 16 vCPUs (AMD EPYC, Intel Xeon).", "HSE06 single point, 4 runs (163 atoms): 408 to 839 s each on 16 vCPUs (AMD EPYC, Intel Xeon)."]}